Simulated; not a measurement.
{"formula": "KAgMgCl4", "space_group": "P2_1/m", "property": "refractive index and optical absorption", "method": {"name": "r²SCAN+rVV10 by independent particles, moved to HSE06's gap, without excitons, local fields, phonons or spin–orbit coupling", "program": "dft", "known_error": "In our tests on 54 crystals with direct gaps over 1.2 eV, it missed the refractive index measured below the gap by 3% on average, while Abbe numbers were about a quarter too high, and absorption near the edge was often only half the measured."}, "notes": ["The onsets rest on HSE06's gap, which is too narrow in such halides, and leave out excitons, which lower a real edge and so take back part of that error. In our tests on five, that gap lay from 1.5 eV under the measured edge of absorption to 0.3 above it.", "The remaining notes are on the crystal's structure and ground state.", "r²SCAN+rVV10 puts Cu's and Ag's filled d levels too high, so such a compound's gap is typically 1 to 2 eV too narrow, and can close."], "values": {"refractive_index_at_long_wavelengths": 1.69, "electronic_permittivity": 2.87, "refractive_index_at_589_nm": 1.72, "refractive_index_at_589_nm_by_polarisation": {"along b": 1.7, "at 51° from a": 1.71, "at 36° from c": 1.74}, "birefringence_at_long_wavelengths": 0.033, "birefringence_at_589_nm": 0.035, "abbe_number": 44, "onset_of_direct_absorption_at_1_per_μm_eV": 5.38, "onset_above_band_gap_eV": 0.62, "onset_of_direct_absorption_at_10_per_μm_eV": 6.55, "direct_absorption_at_589_nm_per_μm": 0, "efficiency_of_an_ideal_solar_cell_0.5_μm_thick_by_direct_absorption_percent": 0.0}, "structure": {"cell": {"a": 6.488, "b": 6.881, "c": 8.281, "beta": 105.14}, "sites": [["K", "2e", 0.2342, 0.25, 0.0521], ["Ag", "2e", 0.2127, 0.25, 0.5554], ["Mg", "2e", 0.7644, 0.25, 0.6672], ["Cl", "2e", 0.5194, 0.25, 0.4086], ["Cl", "2e", 0.5972, 0.25, 0.8809], ["Cl", "4f", 0.0175, -0.002, 0.7209]], "relaxed_in": "r²SCAN+rVV10", "starting_structure": "a calculated one from the Alexandria database"}, "ground_state": {"method": "r²SCAN+rVV10", "program": "dft", "energy_above_hull_meV_per_atom": 88, "magnetic_order": "none"}, "notes_on_the_results": {"notes": ["Every transition is moved up by 0.98 eV, which makes the least direct gap 4.80 eV, as in HSE06. The band gap in HSE06 is 4.76 eV, and without phonons nothing is absorbed between the two.", "The transition across r²SCAN+rVV10's least direct gap, at Γ, is forbidden or nearly so: its Kane energy 2|p|²/m is under 0.01 eV. The first transition at that point whose mean Kane energy is 1 eV or more lies 0.79 eV higher.", "Direct absorption that is under 1 per μm, but can still matter in a thick piece, begins at the least direct gap of 4.80 eV.", "Some polarisation reaches 1 per μm at 5.17 eV, and at 5.92 eV all of them do, a spread of 0.75 eV. The first polarisation lies along b and the last nearly perpendicular to the ab plane, 90° apart.", "Up to 12 eV, the mean ε₂, smoothed by 0.1 eV, has a peak of 4.0 at 10.0 eV."]}, "run_times": {"this_property": ["HSE06 single point with band energies (14 atoms, 18 k-points, bands at 7 k-points): 17 s on 16 vCPUs (Intel Xeon).", "r²SCAN+rVV10 single point with independent-particle optics (14 atoms, 48 k-points, 24-point k-mesh for the optics, 131 bands, k·p interpolation between the k-points): 1.9 min on 4 vCPUs (Intel Xeon).", "r²SCAN+rVV10 single point with independent-particle optics (14 atoms, 48 k-points, 1 k-point for the optics, 33 empty bands): 54 s on 4 vCPUs (Intel Xeon).", "Together these used 16 vCPU-minutes."]}}